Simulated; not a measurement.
{"subject": "Diffusion of one Mo adatom on Rh(111) with a quarter monolayer of Cl", "series": ["Adatoms on Rh(111) with a quarter monolayer of Cl, in which the adatom changes", "Mo adatoms on Rh(111), with a quarter monolayer of an adsorbate, in which the adsorbate changes"], "substrate": "The cell has Rh₆₄Cl₄ and one adatom, in 10.69 × 10.69 Å at 60°, and is 23.6 Å high. It was cut from the fcc crystal (a = 3.780 Å in PBEsol), with close-packed rows along x, and its lowest 32 atoms are held. The added element's arrangement is a chosen model, p(2×2) and begun in the fcc hollows, and wasn't compared with others, such as mixed, clustered or misfitted ones. The clean slab was relaxed in each semilocal method, also from one random shake, which found nothing lower by over 0.02 eV. No other reconstruction was tried, whatever the real face does.", "method": {"PBEsol": "Plane-wave PAW in the DFT code, with a cutoff of 420 eV (the middle of a smooth one), 3 × 3 k-points centred on Γ, Gaussian smearing of 0.15 eV extrapolated to zero, and a dipole correction. Sites and saddles were run without spin, unless a test of each found a lower magnetic state. Each site and saddle is converged to 0.03 eV/Å on DFT's own forces, and each saddle's DFT curvature along its path is negative or nearly zero, unless a doubt says otherwise. Forces had an SCF tolerance of 1e-6 eV an atom, which is looser than the default. Each energy had the default, and the program's search for lower electronic states. In a magnetic slab that search keeps the order of the slab's moments.", "r²SCAN+rVV10": "Converged in the same way at its own lattice constant (+0.2%), with a cutoff of 450 eV. Its points began at PBEsol's, and it had no search of its own for other sites or paths.", "RPBE": "Converged in the same way at its own lattice constant (+1.9%), with a cutoff of 420 eV. PBEsol's points didn't give its barriers, so it had a search of its own, from those paths.", "search": "The learned potential PET-MAD-S v1.6.0 and then PET-OMAD-S v1.0.0, corrected to this case's 72 PBEsol points, proposed the structures. From 9 unlike places it found 3 sites and traced 12 paths between sites. Exchange with the surface's atoms isn't covered. Every energy here is DFT's, but which sites a saddle joins, and the stability of each point in other directions, rest on that corrected potential.", "left_out": "The energies have no zero-point or thermal part, and no spin–orbit coupling. The cell is neutral, and the surface has no defects but those named."}, "known_errors": ["No measurement on a strained, capped, alloyed or partly covered metal was compared. Against 87 measured barriers on flat faces, mostly of metals, r²SCAN+rVV10's median error is 26% (0.08 eV), more often too high than too low, which misses our mark of 20%. Between cases that share an adatom or a substrate and differ by over 0.1 eV, it has the right order in 169 of 186 pairs, with a mean error of 47% of the mean difference. The measurements have errors too, and those of different laboratories sometimes differ severalfold. On the 67 that all three have, the median errors are 25% in r²SCAN+rVV10, 26% in PBEsol and 19% in RPBE.", "Against 26 measured adsorption energies of metal atoms, nearly all on metals, r²SCAN+rVV10's median error is 26% (0.53 eV; always guessing the measured median gives 15%), and it binds too strongly in 21. That misses our mark of 10%.", "A harder search from other starts, begun on another potential, was made for 24 random cases of this sort. It changed none of 31 barriers by over 0.03 eV, and 2 more had a value in only one of the searches. Rearranged structures are only met by chance, and it met one over 0.1 eV below the usual search's lowest in 1 of those cases. In one its lowest site was 1.6 eV (20%) higher.", "In 15 random cases on flat metals, two more layers with a finer k-mesh and more vacuum changed barriers by a mean of 0.01 eV (2% of their mean size) and at most 0.03 eV, and adsorption energies by a mean of 0.04 eV (1% or less of their mean size) and at most 0.14 eV. In 1 case the larger cell gave no barrier. In one more the two cells' lowest sites were unlike structures, 2.8 eV apart.", "In 11 random cases on flat metals, a wider cell changed barriers by a mean of 0.01 eV (3% of their mean size) and at most 0.07 eV, and adsorption energies by a mean of 0.04 eV (1% of their mean size) and at most 0.11 eV. In one more the two cells' lowest sites were unlike structures, 1.1 eV apart."], "meanings": "An adsorption energy is from the clean slab and the free atom, and is negative where the atom binds. A barrier for hopping is the highest saddle on the lowest route that was found from the adatom's lowest site to a copy of it, less that site's energy. A structure counts as rearranged, and not as a site, if an atom of the slab has left its place, or if the adatom lies over 2 Å below where it would touch the slab from above (by covalent radii). The capping Cl isn't counted in that height, so a site may lie between the caps or under them. At a site the Cl may have moved to the next hollow, but not off the slab.", "doubts": ["Some of these results are doubtful; see the notes after them."], "energies_eV": {"barrier for hopping, in the easiest direction": {"PBEsol": 0.646, "r²SCAN+rVV10": 0.781}, "adsorption energy": {"PBEsol": -6.36, "r²SCAN+rVV10": -5.395}, "adsorption energy in the rearranged structure": {"PBEsol": -6.371}}, "not_found": ["RPBE has no barrier for hopping in the easiest direction, as the paths that were tried lead down into a rearranged structure.", "The adsorption energy isn't given in RPBE. Near PBEsol's site it converged to -5.50 eV, in a structure that its search didn't count as a site, and the lowest one that it did count has -3.51 eV."], "agreement_between_methods": ["The barrier for hopping spans 0.135 eV among these 2 methods, or 19% of their mean size.", "The adsorption energy spans 0.965 eV among these 2 methods, or 16% of their mean size.", "They agree on the sign of each energy that more than one of them gives."], "routes_in_PBEsol": {"barrier for hopping, in the easiest direction": "Routes of this height span the whole plane. On the corrected potential one of them has 5 moves, of 0.0, 1.3, 1.4, 1.3 and 2.7 Å, and advances by (-2.7, -4.6) Å. A move of under 0.3 Å is the surface's own rearrangement, such as a dimer's flip."}, "sites_and_saddles_in_PBEsol": {"lowest site": {"nearest_neighbours_A": "2 Rh at 2.26, 1 Cl at 2.30, 1 Cl at 2.31", "height_over_the_clean_slab's_outermost_atom_A": -0.03, "most_displaced_atom_of_the_slab": "Cl, by 1.87 Å, with its neighbours 1 Mo at 2.30, 1 Rh at 2.58 Å", "adatom's_Bader_charge_e": 1.18, "adatom's_Hirshfeld_moment_muB": 0.0, "change_in_the_work_function_eV": -0.12, "atoms_around_the_adatom_A": "Mo 0.00 0.00 0.00; Rh -0.65 -1.28 -1.74; Rh 0.77 1.22 -1.73; Cl 1.85 -1.06 0.86; Cl -1.89 1.07 0.79; Rh -2.01 1.17 -1.70; Rh 2.07 -1.22 -1.71; Rh -3.33 -1.17 -1.79; Rh -0.64 3.47 -1.82; Rh 3.37 1.13 -1.79; Rh -0.64 0.36 -3.95; Rh 0.72 -3.53 -1.82"}, "saddle of the hop": {"energy_over_the_lowest_site_eV": 0.646, "nearest_neighbours_A": "1 Rh at 2.25, 1 Cl at 2.26, 1 Rh at 2.26, 1 Rh at 2.68", "height_over_the_clean_slab's_outermost_atom_A": -0.12, "most_displaced_atom_of_the_slab": "Cl, by 2.11 Å, with its neighbours 1 Mo at 2.26 Å", "adatom's_Bader_charge_e": 1.08, "adatom's_Hirshfeld_moment_muB": 0.0, "change_in_the_work_function_eV": 0.28, "adatom's_rough_share_of_the_motion_along_the_path": 0.92, "atoms_around_the_adatom_A": "Mo 0.00 0.00 0.00; Rh 1.50 -0.09 -1.68; Cl -0.01 0.40 2.22; Rh -1.51 -0.07 -1.68; Rh -0.02 2.16 -1.59; Rh 0.00 -2.36 -1.56; Cl 1.39 -3.24 0.19; Rh 2.70 2.21 -1.67; Rh -2.69 2.23 -1.71; Rh 0.01 -0.89 -3.84; Rh -2.71 -2.40 -1.69; Rh 2.71 -2.45 -1.68"}, "other site 1": {"energy_over_the_lowest_site_eV": 0.118, "nearest_neighbours_A": "1 Rh at 2.25, 1 Rh at 2.26, 1 Cl at 2.30, 1 Cl at 2.31", "height_over_the_clean_slab's_outermost_atom_A": -0.03, "most_displaced_atom_of_the_slab": "Cl, by 1.87 Å, with its neighbours 1 Mo at 2.30, 1 Rh at 2.56 Å", "adatom's_Bader_charge_e": 1.18, "adatom's_Hirshfeld_moment_muB": 0.0, "change_in_the_work_function_eV": -0.11, "atoms_around_the_adatom_A": "Mo 0.00 0.00 0.00; Rh -0.65 -1.28 -1.74; Rh 0.76 1.21 -1.74; Cl 1.86 -1.05 0.85; Cl -1.89 1.07 0.79; Rh -2.01 1.18 -1.70; Rh 2.08 -1.22 -1.70; Rh -3.33 -1.16 -1.79; Rh -0.65 3.47 -1.82; Rh 3.41 1.14 -1.77; Rh -0.63 0.37 -3.95; Rh 0.73 -3.53 -1.81"}, "rearranged structure": {"energy_over_the_lowest_site_eV": -0.011, "nearest_neighbours_A": "1 Cl at 2.25, 1 Rh at 2.27, 1 Rh at 2.28, 1 Cl at 2.31", "height_over_the_clean_slab's_outermost_atom_A": 0.02, "most_displaced_atom_of_the_slab": "Cl, by 3.01 Å, with its neighbours 1 Mo at 2.31, 1 Rh at 2.46 Å", "adatom's_Bader_charge_e": 1.24, "adatom's_Hirshfeld_moment_muB": 0.0, "change_in_the_work_function_eV": 0.13, "atoms_around_the_adatom_A": "Mo 0.00 0.00 0.00; Cl -0.06 1.61 1.57; Rh 1.42 0.22 -1.75; Rh -1.44 0.22 -1.75; Cl 0.15 -2.19 0.70; Rh 0.02 -2.18 -1.76; Rh -0.02 2.51 -1.83; Rh -2.71 -2.13 -1.83; Rh 2.68 -2.16 -1.87; Rh -0.01 -0.60 -3.99; Rh 2.65 2.50 -1.86; Rh -2.67 2.53 -1.86"}}, "in_the_other_searches": {"RPBE": {"lowest site": {"nearest_neighbours_A": "3 Rh at 2.30", "size_of_the_adatom's_moment_muB": 0.0}}}, "clean_surface": {"work_function_eV": {"PBEsol": 4.95, "r²SCAN+rVV10": 5.15, "RPBE": 5.0}, "largest_Hirshfeld_moment_of_an_atom_muB": {"PBEsol": 0.0, "r²SCAN+rVV10": 0.67, "RPBE": 0.0}}, "free_atom": {"moment_muB": {"PBEsol": 6.0, "r²SCAN+rVV10": 6.0, "RPBE": 6.0}}, "notes_on_the_results": {"doubts": ["The search met a structure in which the atom has gone beneath the surface, or displaced or reacted with its atoms, and which is 1.85 eV lower in RPBE. So any barriers are those of a metastable adatom, and the barrier to that structure, which wasn't calculated, may be lower.", "In PBEsol a path between sites that is lower than the hop leads down into a rearranged structure, on the corrected potential. It wasn't counted as a hop, so the atom may well sink or react before it hops, and no rates are given.", "At the saddle of the hop one Rh–Cl bond has gone from 2.39 to 4.20 Å, with that Cl 2.26 Å from the adatom. So that barrier is of a move that breaks or stretches such a bond, and only the corrected potential says that it's remade afterwards.", "The clean slab is magnetic in r²SCAN+rVV10 (up to 0.67 μB on an atom), but not in PBEsol and RPBE. That magnetism may be an error of the functional, which its values then carry."]}, "run_times": ["r²SCAN+rVV10 relaxation of a bulk metal in the DFT code (1 atoms): 9 s on 8 vCPUs (AMD EPYC).", "r²SCAN+rVV10 relaxation of a clean slab (68 atoms): 1,334 s on 16 vCPUs (AMD EPYC).", "PBEsol relaxation of a bulk metal in the DFT code (1 atoms): 8 s on 8 vCPUs (AMD EPYC).", "PBEsol relaxation of a clean slab, 2 runs (68 atoms): 76 to 414 s each on 16 vCPUs (AMD EPYC).", "search for sites and paths on the learned potential PET-MAD-S v1.6.0 (69 atoms): 329 s on 8 vCPUs (AMD EPYC).", "PBEsol single points that steer the search in the DFT code, 11 runs (69 atoms): 55 to 334 s each on 16 vCPUs (AMD EPYC, AMD EPYC 9755, Intel Xeon, Intel Xeon 6975P-C).", "search for sites and paths on the learned potential PET-OMAD-S v1.0.0, corrected to the DFT points so far, 5 runs (69 atoms): 327 to 1,672 s each on 8 vCPUs (AMD EPYC, Intel Xeon).", "search for sites and paths on the learned potential PET-OMAD-S v1.0.0, corrected to the DFT points so far, 2 runs (69 atoms): 181 to 564 s each on 16 vCPUs (AMD EPYC).", "PBEsol points that settle a minimum, and its search for lower states, in the DFT code, 6 runs (69 atoms): 230 to 409 s each on 16 vCPUs (AMD EPYC, Intel Xeon, Intel Xeon 6975P-C).", "PBEsol points that settle a saddle, and its search for lower states, in the DFT code, 3 runs (69 atoms): 339 to 633 s each on 16 vCPUs (AMD EPYC, Intel Xeon).", "PBEsol single point of a clean slab, with the search for lower states, in the DFT code (68 atoms): 377 s on 16 vCPUs (AMD EPYC).", "PBEsol states of a free atom in the DFT code (1 atoms): 10 s on 8 vCPUs (AMD EPYC).", "PBEsol single points for the adatom's vibrations in the DFT code, 2 runs (69 atoms): 231 to 275 s each on 16 vCPUs (Intel Xeon, Intel Xeon 6975P-C).", "r²SCAN+rVV10 single point of a clean slab, with the search for lower states, in the DFT code (68 atoms): 355 s on 16 vCPUs (AMD EPYC).", "r²SCAN+rVV10 states of a free atom in the DFT code (1 atoms): 25 s on 8 vCPUs (AMD EPYC).", "r²SCAN+rVV10 points that settle a minimum, and its search for lower states, in the DFT code, 2 runs (69 atoms): 726 to 937 s each on 16 vCPUs (AMD EPYC, Intel Xeon 6975P-C).", "r²SCAN+rVV10 points that settle a saddle, and its search for lower states, in the DFT code, 2 runs (69 atoms): 860 to 1,526 s each on 16 vCPUs (AMD EPYC, Intel Xeon 6975P-C).", "RPBE relaxation of a bulk metal in the DFT code (1 atoms): 8 s on 8 vCPUs (AMD EPYC).", "RPBE relaxation of a clean slab, 2 runs (68 atoms): 64 to 715 s each on 16 vCPUs (Intel Xeon).", "RPBE single point of a clean slab, with the search for lower states, in the DFT code (68 atoms): 455 s on 16 vCPUs (Intel Xeon).", "RPBE states of a free atom in the DFT code (1 atoms): 9 s on 8 vCPUs (AMD EPYC).", "RPBE points that settle a minimum, and its search for lower states, in the DFT code, 4 runs (69 atoms): 380 to 1,035 s each on 16 vCPUs (AMD EPYC, Intel Xeon).", "RPBE points that settle a saddle, and its search for lower states, in the DFT code, 3 runs (69 atoms): 176 to 597 s each on 16 vCPUs (Intel Xeon, Intel Xeon 6975P-C).", "search for sites and paths on the learned potential PET-OMat-S v1.0.0, corrected to the DFT points so far, 3 runs (69 atoms): 164 to 7,162 s each on 8 vCPUs (AMD EPYC).", "RPBE single points that steer the search in the DFT code, 2 runs (69 atoms): 101 to 175 s each on 16 vCPUs (AMD EPYC, Intel Xeon 6975P-C).", "search for sites and paths on the learned potential PET-OMat-S v1.0.0, corrected to the DFT points so far (69 atoms): 408 s on 16 vCPUs (Intel Xeon)."]}